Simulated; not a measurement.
{"reaction": "PdCl2(tmeda) → PdCl2 + tmeda", "what": "Loss of tmeda from dichloro(tetramethylethylenediamine)palladium as a neutral molecule, in the gas", "ligands": {"tmeda": "tetramethylethylenediamine"}, "about": "Each species is calculated as one uncharged molecule in vacuum, in its lowest form found, whatever its form in a real solid, liquid or vapour. Molecules are chosen to fill series, and some have never been made.", "series": ["Loss of tmeda from MCl2(tmeda) as a neutral molecule, in the gas"], "method": {"program": "The DFT code, in Gaussian basis sets, with all electrons and scalar relativity (X2C).", "structures": "Shapes, conformers and spins were searched with the learned potential OrbMol-v2. The lowest few of each spin were then relaxed in PBE0-D3(BJ), which also gave the harmonic vibrations. That used x2c-TZVPPall on C and H, and the energies' basis on other atoms.", "energies": "Single points on those structures, each with a search for lower electronic states, in x2c-TZVPPall (quadruple zeta from K on) with added diffuse functions, and with no counterpoise correction. Open shells are unrestricted, and so is a singlet where that lowers it. Each species has the spin that is lowest in ωB97M-V, which is the main method. ωB97M(2) is a double hybrid. Its second-order term can fail badly for a partly filled d shell, above all in the first row.", "CCSD(T)": "On restricted Hartree–Fock orbitals, in x2c-TZVPPall, plus MP2's change on going to x2c-QZVPPall with added diffuse functions. Hf to Hg instead have cc-pwCVTZ-PP and cc-pwCVQZ-PP, with core potentials. The valence is correlated, with any shells just under it, and the rest is frozen. It isn't extrapolated to a complete basis.", "thermal_terms": "An ideal gas at 1 bar, of rigid rotors with PBE0-D3(BJ)'s unscaled harmonic vibrations. The entropy of modes under about 100 cm⁻¹ is damped by Grimme's formula. Only one conformer counts, so entropies and free energies of floppy molecules are rough. All the methods share these terms, and the spin–orbit shift.", "charges_and_bond_orders": "Intrinsic charges and spin populations come from the DFT code's own form of intrinsic atomic orbitals, and bond orders are Wiberg–Mayer indices in similar orbitals.", "spin_orbit_coupling": "Its shift is that of self-consistent two-component PBE0, in a triple-zeta basis with spin–orbit core potentials on heavy atoms. A light degenerate radical has its first-order lowering instead, and a free F, Cl or Br atom has its hydride's shift plus that lowering (an atom's from the DFT code's built-in PBE atom)."}, "check_against_measurements": "This reaction counts as unchecked, as the check had too few cases like it. On 25 measured binding enthalpies of neutral ligands (mostly CO on transition metals, and amines and ethers on group 13), ωB97M-V is off by a mean of 13 kJ/mol (12%), and misses the marks that were set beforehand.", "check_of_the_search": "Of 139 random reactions that were searched again, with 2.5 times the effort and other random starts, 0 of 263 species and 2 of 32 saddles came out over 4 kJ/mol lower. The largest fall in a barrier was 41 kJ/mol (13%). The reaction enthalpies moved by a mean of 0.1 kJ/mol (0.04%). That leaves out 1 whose repeat hadn't ended.", "doubts": ["Some of these results are doubtful; see the notes after them."], "products_less_reactants": {"enthalpy_at_298_K_kJ_per_mol": {"ωB97M-V": 317.2, "PBE0-D3(BJ)": 302.4, "r²SCAN-D4": 306.3, "ωB97M(2)": 352.3, "CCSD(T)": 359.6}, "agreement": "The 5 values agree on its sign. They span 57 kJ/mol, or 18% of ωB97M-V's.", "its_parts_kJ_per_mol": {"ωB97M-V electronic energy": 333.7, "spin–orbit shift": -5.3, "PBE0-D3(BJ) zero-point energy": -15.4, "heating to 298 K": 4.2}, "PBE0-D3(BJ)_entropy_at_298_K_J_per_mol_K": 204, "ωB97M-V_Gibbs_energy_at_1_bar_kJ_per_mol": {"298 K": 256, "500 K": 216, "700 K": 177}, "D3(BJ)_dispersion's_part_of_PBE0's_value_kJ_per_mol": 34.9}, "the_broken_bond_in_PBE0-D3(BJ)": {"ligand": "tmeda", "binds": "by 2 of its 2 possible donor atoms", "distances_Å": {"Pd–N": [2.107, 2.108]}, "sum_of_those_bonds'_orders": 0.65, "ligand's_intrinsic_charge_e": 0.45, "ligand's_Bader_charge_e": 0.42, "electronic_energy_to_part_the_unrelaxed_fragments_kJ_per_mol": 418, "their_relaxation_afterwards_kJ_per_mol": {"the rest": -76, "the ligand": -22}}, "ceilings_on_the_rate": {"method": "A rough ceiling, as no path was searched: the equilibrium constant, times the rate at which the two products would rejoin if every collision of hard spheres 5 Å across did so, and at most kT/h. A barrier to rejoining, a change of spin or the need to line up makes the real rate lower, perhaps by powers of ten. It's the forward rate alone, in the high-pressure limit, so a small molecule at a reactor's pressure can be far slower, and a surface far faster. The rates aren't checked against measurements, and an error of 10 kJ/mol changes one 8-fold at 300 °C. The methods share their entropies, whose error can be tenfold too, and isn't in the spread.", "200 °C": {"log10_of_the_rate_per_s": {"ωB97M-V": -14.8, "PBE0-D3(BJ)": -13.1, "r²SCAN-D4": -13.6, "ωB97M(2)": -18.6, "CCSD(T)": -19.4}, "spread_across_methods_in_powers_of_ten": 6.3, "in_ωB97M-V": {"set_by": "the products' parting", "ΔH_kJ_per_mol": 317, "log10_of_the_prefactor_of_exp(−ΔH/RT)_per_s": 20.2}}, "300 °C": {"log10_of_the_rate_per_s": {"ωB97M-V": -8.7, "PBE0-D3(BJ)": -7.4, "r²SCAN-D4": -7.8, "ωB97M(2)": -11.9, "CCSD(T)": -12.6}, "spread_across_methods_in_powers_of_ten": 5.2, "in_ωB97M-V": {"set_by": "the products' parting", "ΔH_kJ_per_mol": 316, "log10_of_the_prefactor_of_exp(−ΔH/RT)_per_s": 20.1}}, "400 °C": {"log10_of_the_rate_per_s": {"ωB97M-V": -4.5, "PBE0-D3(BJ)": -3.4, "r²SCAN-D4": -3.7, "ωB97M(2)": -7.3, "CCSD(T)": -7.8}, "spread_across_methods_in_powers_of_ten": 4.4, "in_ωB97M-V": {"set_by": "the products' parting", "ΔH_kJ_per_mol": 316, "log10_of_the_prefactor_of_exp(−ΔH/RT)_per_s": 20.0}}}, "species": [{"species": "PdCl2(tmeda)", "name": "dichloro(tetramethylethylenediamine)palladium", "formula": "C6H16Cl2N2Pd", "spin": "singlet", "spins_tried": ["singlet", "triplet"], "starts_relaxed": {"by the learned potential": 46, "by DFT, until clearly higher": 2}, "in_PBE0-D3(BJ)": {"bonds_to_the_centre": [{"ligand": "Cl", "count": 2, "distances_Å": {"Pd–Cl": 2.268}, "bond_order": 0.55, "relaxed_force_constant_N_per_m": 186, "ligand's_intrinsic_charge_e": -0.53}, {"ligand": "tmeda", "count": 1, "binds": "by 2 of its 2 possible donor atoms", "distances_Å": {"Pd–N": [2.107, 2.108]}, "sum_of_those_bonds'_orders": 0.65, "ligand's_intrinsic_charge_e": 0.45}], "angles_degrees": {"Cl–Pd–Cl": [92], "Cl–Pd–N": [91, 176], "N–Pd–N": [85]}, "centre's_charge_e": {"intrinsic": 0.6, "Bader": 0.67}, "dipole_moment_D": 11.19, "highest_filled_level_eV": -6.46, "orbital_gap_eV": 4.81, "zero_point_energy_kJ_per_mol": 606.0, "entropy_at_298_K_J_per_mol_K": 484, "strongest_harmonic_infrared_bands_[cm⁻¹,km/mol]": [[356, 56], [837, 44], [1493, 38], [3018, 190], [3038, 96]], "atoms_Å": "Pd 0.000 0.000 0.000; Cl 1.652 0.737 1.369; Cl -1.254 1.856 0.357; C 2.198 -1.523 -1.193; N 1.033 -1.804 -0.344; C 1.492 -2.457 0.889; C 0.062 -2.677 -1.026; C -0.760 -1.893 -2.015; N -1.424 -0.754 -1.358; C -1.833 0.223 -2.376; C -2.611 -1.179 -0.606; H 2.738 -2.451 -1.416; H 2.846 -0.831 -0.660; H 1.885 -1.054 -2.124; H 2.187 -1.794 1.397; H 0.640 -2.633 1.543; H 1.977 -3.411 0.648; H -0.582 -3.110 -0.260; H 0.577 -3.507 -1.525; H -1.500 -2.541 -2.500; H -0.120 -1.490 -2.801; H -0.955 0.575 -2.914; H -2.298 1.071 -1.879; H -2.535 -0.242 -3.079; H -2.340 -1.919 0.145; H -3.357 -1.608 -1.286; H -3.022 -0.308 -0.100"}}, {"species": "PdCl2", "name": "palladium dichloride", "formula": "Cl2Pd", "spin": "triplet", "⟨S²⟩_in_ωB97M-V": 2.006, "spins_tried": ["singlet", "triplet"], "electronic_energies_of_other_low_spins_over_this_one_kJ_per_mol": {"broken-symmetry singlet (a mixture of spins, with ⟨S²⟩ = 1.01 in ωB97M-V)": {"ωB97M-V": 18.0, "PBE0-D3(BJ)": 13.6, "r²SCAN-D4": 15.1, "ωB97M(2)": 17.8}}, "starts_relaxed": {"by the learned potential": 18, "by DFT, until clearly higher": 6}, "in_PBE0-D3(BJ)": {"bonds_to_the_centre": [{"ligand": "Cl", "count": 2, "distances_Å": {"Pd–Cl": 2.206}, "bond_order": 0.74, "relaxed_force_constant_N_per_m": 236, "ligand's_intrinsic_charge_e": -0.41}], "angles_degrees": {"Cl–Pd–Cl": [180]}, "centre's_charge_e": {"intrinsic": 0.82, "Bader": 0.81}, "centre's_intrinsic_spin_population": 1.36, "dipole_moment_D": 0.0, "highest_filled_level_eV": -8.18, "orbital_gap_eV": 2.39, "zero_point_energy_kJ_per_mol": 5.6, "entropy_at_298_K_J_per_mol_K": 290, "strongest_harmonic_infrared_bands_[cm⁻¹,km/mol]": [[116, 5], [420, 94]], "atoms_Å": "Pd 0.000 0.000 0.000; Cl 2.064 -0.187 0.758; Cl -2.064 0.187 -0.758"}}, {"species": "tmeda", "name": "tetramethylethylenediamine", "formula": "C6H16N2", "smiles": "CN(C)CCN(C)C", "spin": "singlet"}], "notes_on_the_results": {"doubts": ["ωB97M-V's reaction energy is 42 kJ/mol below CCSD(T)'s 376 (both electronic), so the main value is unsure.", "The reaction energy by ωB97M(2) lies 35 kJ/mol outside the range of ωB97M-V, PBE0-D3(BJ) and r²SCAN-D4. Either side may be wrong, as where one determinant describes a species badly.", "PdCl2 has a degenerate ground state, whose spin–orbit lowering (about 7 kJ/mol to first order) is treated only roughly, and may be missed in part or wholly. Every method shares that error.", "CCSD(T) is unsure for PdCl2, whose T1 diagnostic is 0.049.", "The DFT code warned of PdCl2 in r²SCAN-D4 (unstable start), so that method's value is less sure."]}, "run_times": ["search over shapes, conformers and spins, with the learned potential OrbMol-v2, 3 runs (3 to 27 atoms): 17 to 548 s each on 4 vCPUs (AMD EPYC).", "PBE0-D3(BJ) relaxations and vibrations, in the DFT code (27 atoms): 587 s on 16 vCPUs (AMD EPYC).", "single points in four functionals, with PBE0's charges and bond orders, in the DFT code (27 atoms): 561 s on 16 vCPUs (AMD EPYC).", "PBE0-D3(BJ) relaxations and vibrations, in the DFT code (3 atoms): 842 s on 4 vCPUs (AMD EPYC).", "single points in four functionals, with PBE0's charges and bond orders, in the DFT code, 2 runs (3 atoms): 160 to 225 s each on 4 vCPUs (AMD EPYC).", "PBE0-D3(BJ) relaxations and vibrations, in the DFT code (24 atoms): 144 s on 8 vCPUs (AMD EPYC).", "single points in four functionals, with PBE0's charges and bond orders, in the DFT code (24 atoms): 118 s on 8 vCPUs (AMD EPYC).", "PBE0 single points without and with spin–orbit coupling, in the DFT code, 2 runs (24 to 27 atoms): 15 to 90 s each on 8 vCPUs (AMD EPYC).", "CCSD(T) in a triple-zeta basis, and MP2 in a quadruple-zeta one, in the DFT code (27 atoms): 61 s on one H200.", "PBE0 single points without and with spin–orbit coupling, in the DFT code (3 atoms): 42 s on 4 vCPUs (AMD EPYC).", "CCSD(T) in a triple-zeta basis, and MP2 in a quadruple-zeta one, in the DFT code (3 atoms): 169 s on 8 vCPUs (AMD EPYC).", "CCSD(T) in a triple-zeta basis, and MP2 in a quadruple-zeta one, in the DFT code (24 atoms): 295 s on 32 vCPUs (AMD EPYC).", "PBE0-D3(BJ) single points of the two unrelaxed fragments, in the DFT code (3 atoms): 21 s on 8 vCPUs (AMD EPYC)."]}